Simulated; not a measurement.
{"formula": "VH2", "space_group": "I4/mmm", "property": "Bader charges", "method": {"name": "r²SCAN, with Bader's analysis of the density", "program": "our DFT code", "known_error": "In our tests on over 100 crystals, our DFT code's and VASP's mean charges of an element differed by 0.01 e in the median, and by about 0.3 e at most, in perchlorates, where our DFT code's match a calculation with all the electrons."}, "notes": ["A Bader charge is not an oxidation state: in a salt it's usually smaller, and in an alloy it also counts how the atoms share the space.", "Our own script averages the atoms' charges, and gives any maximum of the density on a bond between two like atoms of a non-metal or metalloid to those atoms.", "Electrons between the atoms, as in an electride, count as an atom's unless the density has a maximum there."], "caution": "The crystal's structure or ground state is in some doubt; see the notes after the results.", "values": {"mean_charges_e": {"V": 1.27, "H": -0.63}, "mean_basin_volumes_Å3": {"V": 9.7, "H": 5.1}}, "structure": {"cell": {"a": 3.087, "c": 4.155}, "sites": [["V", "2a", 0, 0, 0], ["H", "4d", 0, 0.5, 0.25]], "relaxed_in": "r²SCAN", "starting_structure": "a measured one from the Crystallography Open Database"}, "ground_state": {"method": "r²SCAN", "program": "our DFT code", "energy_above_hull_meV_per_atom": 0, "magnetic_order": "antiferromagnetic"}, "notes_on_the_results": {"notes": ["The remaining notes are on the crystal's structure and ground state.", "The crystal's relaxation began in space group Fm-3m with 3 atoms in the primitive cell, and didn't keep that symmetry.", "Only some starts reach its moments, and DFT often gives such a metal moments that the real one lacks, so this one's may not be real."]}, "run_times": {"this_property": ["Our DFT code, r²SCAN single point with Bader charges (6 atoms, 6,912 k-points, spin-polarised): 9 s on 16 vCPUs (AMD EPYC)."]}}